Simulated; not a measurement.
{"material": "Ni₅Ga₃ on InP(110)", "family": "metallic compounds on III–V and II–VI semiconductors", "design": {"semiconductor": "InP", "face": "(110)", "contact": "Ni5Ga3"}, "name": "Ni₅Ga₃ on InP(110)", "semiconductor": "InP", "semiconductor_face": "(110)", "contact": "Ni5Ga3", "contact_structure": "relaxed from COD 1523251", "contact_space_group": "Cmmm", "spin": "none, so any magnetic order is left out", "terminating_element": null, "segregated_element": null, "method": "Periodic cells of alternating semiconductor and contact, each with two interfaces and its own orientation of the contact, which takes the strain. The learned potential PET-MAD chose each cell's endings and arrangement. Our DFT code then relaxed all but the semiconductor's middle in r²SCAN (PAW, 480 eV). A barrier joins r²SCAN's Fermi level to the bulk's HSE06 band edges through the electrostatic potential in that middle, with spin–orbit coupling in the valence edge. It and the interface energy are means of the cell's two interfaces. The interface energy is against the bulk semiconductor and the strained contact, whose strain energy is the learned potential's, at the chemical potentials given, which are in the middle of any range that is left free, and against the pure element for any added atoms. That with no reservoir has each cell at the potentials that favour it least, of those that the two crystals allow. A relaxation has settled once its forces are under 0.12 eV/Å and the next step promises under 0.03 eV, or once they are under 0.35 eV/Å and two steps have gained under 0.03 eV.", "check_against_measurements": {"summary": "This method failed its comparison with measurements on such contacts. Against 47 published barriers of cleanly laid contacts on III–V crystals, nearly all pure metals and two on an antimony-covered face, it was 0.30 eV off (root mean square), and 0.19 eV too low on average. The difference between two contacts on one crystal was 0.22 eV off, which is worse than the 0.17 eV of predicting none, though the difference between two semiconductors under one metal did beat that. These compounds, the ordered alloys and interface energies are unchecked. So these values are this method's, and aren't known to be a real contact's.", "properties": {}}, "notes": ["every interface is clean and at 0 K; the search lets the outer 3 to 4 Å of each crystal mix, which for a reactive metal can take up most or all of the contact, as that may be only 11 Å thick", "the search is short and can miss the lowest arrangement, and the barriers have no image lowering or band bending", "the k-mesh is shifted to leave out the zone's centre, so states at a band's very edge aren't sampled; a negative barrier means that the Fermi level lies in the band, and its size is rough", "VASP supplied the band edges' small steps from the k-mesh to the true extrema, and the spin–orbit shift"], "caution": "Some of these results are doubtful; see the notes after them.", "electron_barrier_eV": 0.34, "hole_barrier_eV": 0.99, "hse06_band_gap_eV": 1.34, "interface_energy_J_per_m2": 0.91, "interface_energy_with_no_reservoir_J_per_m2": 1.08, "values_are": "means over the cells", "cells_without_a_result": 0, "barrier_standard_error_eV": 0.07, "barrier_standard_error_is": "from the 0.14 eV by which such a contact's cells usually scatter", "chemical_potentials_against_the_elements_eV": {"In": -0.38, "P": -0.38, "Ni": -0.29, "Ga": -0.48}, "cells": [{"contact_face": "(110)", "contact_strains_percent": [2.2, -2.2], "area_angstrom2": 73.9, "formula": "Ga37In43Ni68P44", "electron_barrier_eV": 0.37, "hole_barrier_eV": 0.97, "interface_energy_J_per_m2": 0.81, "k_mesh": [4, 4, 1], "largest_force_eV_per_angstrom": 0.035, "relaxation_settled": true, "thickest_mixed_layer_angstrom": 0.0, "contact_atoms": 105, "contact_atoms_over_3.6_angstrom_from_the_semiconductors": 73, "structure_from_the_learned_potential": {"lattice_angstrom": [[4.174, 5.904, 0.0], [-8.349, 5.904, 0.0], [-1.382, -2.489, 45.775]], "species": ["Ga", "Ga", "Ni", "Ga", "Ni", "Ni", "Ga", "Ni", "Ni", "Ni", "Ni", "Ni", "Ga", "Ga", "Ga", "Ga", "Ni", "Ni", "Ni", "Ni", "Ni", "Ni", "Ni", "Ni", "P", "P", "In", "In", "P", "P", "P", "In", "In", "P", "P", "In", "In", "P", "P", "In", "In", "In", "P", "P", "In", "P", "P", "In", "In", "P", "In", "In", "In", "P", "P", "P", "In", "In", "In", "P", "P", "P", "In", "In", "In", "P", "P", "P", "In", "In", "In", "P", "P", "P", "In", "In", "In", "P", "P", "P", "In", "In", "In", "P", "P", "P", "P", "In", "P", "In", "In", "P", "In", "In", "P", "P", "In", "P", "P", "P", "In", "In", "P", "In", "In", "In", "P", "P", "In", "In", "P", "Ga", "Ni", "Ni", "Ni", "Ni", "Ni", "Ni", "Ni", "Ni", "Ga", "Ga", "Ga", "Ga", "Ni", "Ni", "Ni", "Ni", "Ni", "Ni", "Ga", "Ni", "Ga", "Ga", "Ni", "Ga", "Ni", "Ni", "Ni", "Ni", "Ga", "Ga", "Ga", "Ga", "Ni", "Ni", "Ni", "Ni", "Ni", "Ni", "Ni", "Ni", "Ga", "Ga", "Ga", "Ga", "Ni", "Ni", "Ni", "Ni", "Ga", "Ga", "Ga", "Ga", "Ni", "Ni", "Ni", "Ni", "Ni", "Ni", "Ni", "Ni", "Ga", "Ga", "Ga", "Ga", "Ni", "Ni", "Ni", "Ni", "Ni", "Ni", "Ni", "Ni", "Ga", "Ga", "Ga", "Ga", "Ni", "Ni", "Ni", "Ni"], "cartesian_positions_angstrom": [[-5.98, 9.113, -17.904], [-8.066, 6.173, -17.862], [-1.829, 1.744, -17.85], [-3.9, 3.217, -17.808], [-3.916, 7.64, -17.806], [0.258, 4.715, -17.804], [-1.813, 6.158, -17.762], [-5.985, 4.718, -17.784], [2.504, 5.321, -16.831], [-3.771, 5.333, -16.691], [0.498, 2.338, -16.69], [-1.587, 8.224, -16.617], [-3.554, 9.64, -16.462], [-1.527, 3.721, -16.436], [-5.802, 6.786, -16.373], [0.454, 6.798, -16.288], [-5.685, 9.122, -15.448], [-1.544, 1.507, -15.405], [-7.942, 5.946, -15.343], [0.57, 4.568, -15.305], [-3.682, 3.232, -15.295], [-3.682, 7.392, -15.289], [-1.716, 5.801, -15.167], [-5.731, 4.657, -15.175], [2.514, 5.374, -14.616], [-3.761, 5.304, -14.329], [0.802, 2.268, -13.94], [-1.475, 8.143, -13.905], [-4.374, 8.756, -13.757], [-3.156, 10.604, -13.629], [-0.642, 4.748, -13.508], [-2.271, 2.723, -13.272], [-4.114, 6.069, -11.755], [-6.317, 7.496, -11.64], [-1.98, 7.496, -11.457], [-4.006, 11.703, -11.36], [-0.023, 5.871, -11.322], [2.14, 7.19, -11.246], [-4.143, 4.545, -9.55], [2.069, 2.91, -9.445], [-2.011, 8.928, -9.376], [-2.136, 2.959, -9.331], [-0.018, 4.359, -9.309], [-4.174, 10.252, -9.315], [-4.154, 5.901, -7.344], [-6.25, 7.366, -7.329], [-2.066, 7.396, -7.322], [4.173, 5.913, -7.288], [-0.004, 5.903, -7.276], [2.074, 7.37, -7.271], [-2.087, 8.855, -5.218], [-6.262, 8.855, -5.218], [-2.087, 2.952, -5.218], [-4.174, 4.428, -5.218], [-4.174, 10.331, -5.218], [0.0, 4.428, -5.218], [-4.174, 5.904, -3.131], [-4.174, 11.807, -3.131], [0.0, 5.904, -3.131], [-2.087, 7.38, -3.131], [-6.262, 7.38, -3.131], [2.087, 7.38, -3.131], [-2.087, 8.855, -1.044], [-6.262, 8.855, -1.044], [-2.087, 2.952, -1.044], [-4.174, 4.428, -1.044], [-4.174, 10.331, -1.044], [0.0, 4.428, -1.044], [-4.174, 5.904, 1.044], [-8.349, 5.904, 1.044], [0.0, 5.904, 1.044], [-2.087, 7.38, 1.044], [-6.262, 7.38, 1.044], [2.087, 7.38, 1.044], [-2.087, 8.855, 3.131], [-6.262, 8.855, 3.131], [-2.087, 2.952, 3.131], [-4.174, 4.428, 3.131], [-4.174, 10.331, 3.131], [0.0, 4.428, 3.131], [-4.174, 5.904, 5.218], [-8.349, 5.904, 5.218], [0.0, 5.904, 5.218], [-2.087, 7.38, 5.218], [-6.262, 7.38, 5.218], [2.087, 7.38, 5.218], [-4.201, 4.38, 7.261], [-2.07, 2.983, 7.268], [0.025, 4.434, 7.291], [-2.129, 8.83, 7.314], [-6.257, 8.83, 7.344], [-4.187, 10.338, 7.338], [0.046, 5.984, 9.312], [-4.232, 5.817, 9.343], [-2.054, 1.55, 9.375], [-2.146, 7.295, 9.383], [4.152, 5.917, 9.43], [-6.258, 7.353, 9.475], [0.146, 4.486, 11.34], [-4.262, 4.235, 11.348], [-1.957, 3.045, 11.445], [-2.244, 8.73, 11.482], [-4.212, 10.373, 11.529], [-6.221, 8.74, 11.663], [-4.921, 5.598, 13.381], [0.954, 5.62, 13.459], [-3.174, 7.668, 13.659], [-1.614, 1.845, 13.667], [-4.213, 11.084, 14.025], [-2.095, 5.194, 14.291], [-6.378, 8.207, 14.37], [-0.098, 8.163, 14.551], [-0.002, 1.657, 15.243], [-4.354, 8.697, 15.264], [-6.332, 6.127, 15.358], [1.979, 4.288, 15.448], [-2.192, 2.945, 15.491], [-2.119, 7.481, 15.606], [-4.27, 4.382, 15.638], [-0.149, 5.979, 15.677], [-2.292, 9.728, 16.37], [2.02, 6.628, 16.522], [-0.139, 3.74, 16.562], [-4.25, 6.633, 16.58], [-4.266, 11.071, 16.705], [-6.311, 8.106, 16.836], [-2.156, 5.122, 16.963], [0.003, 8.085, 16.986], [-4.005, 8.717, 17.872], [-6.134, 5.734, 17.901], [0.125, 1.319, 17.897], [-1.936, 2.785, 17.991], [2.232, 4.288, 17.957], [-1.948, 7.248, 18.025], [0.158, 5.744, 18.052], [-4.077, 4.28, 18.063], [-1.79, 9.318, 19.143], [2.419, 6.368, 19.117], [-3.855, 6.375, 19.127], [0.331, 3.393, 19.106], [0.384, 7.799, 19.424], [-3.8, 10.755, 19.304], [-1.706, 4.84, 19.406], [-5.878, 7.795, 19.312], [-1.74, 7.08, 20.502], [2.442, 4.129, 20.447], [-3.826, 4.134, 20.516], [0.355, 1.172, 20.437], [0.357, 5.596, 20.501], [-3.831, 8.561, 20.432], [-1.728, 2.649, 20.482], [-5.915, 5.607, 20.437], [-1.771, 9.316, 21.584], [2.414, 6.362, 21.575], [-3.86, 6.37, 21.581], [0.327, 3.404, 21.57], [0.38, 7.798, 21.859], [-3.796, 10.748, 21.791], [-1.706, 4.841, 21.854], [-5.886, 7.802, 21.792], [-1.53, 6.928, 22.983], [2.651, 3.981, 22.941], [-3.616, 3.984, 22.992], [0.562, 1.022, 22.933], [0.561, 5.453, 22.976], [-3.617, 8.408, 22.951], [-1.526, 2.503, 22.974], [-5.703, 5.458, 22.951], [-1.345, 9.015, 24.112], [2.828, 6.068, 24.092], [-3.434, 6.068, 24.12], [0.742, 3.11, 24.079], [0.794, 7.504, 24.361], [-3.37, 10.446, 24.328], [-1.288, 4.546, 24.37], [-5.462, 7.503, 24.329], [-1.321, 6.78, 25.476], [-5.485, 9.74, 25.426], [-3.405, 3.834, 25.484], [-7.579, 6.776, 25.415], [0.767, 5.314, 25.455], [-3.403, 8.253, 25.465], [-1.326, 2.353, 25.466], [-5.489, 5.31, 25.459], [-1.343, 9.016, 26.571], [2.827, 6.07, 26.56], [-3.433, 6.062, 26.6], [0.732, 3.117, 26.509], [0.793, 7.506, 26.819], [-3.372, 10.44, 26.782], [-1.302, 4.544, 26.838], [-5.456, 7.507, 26.786]]}, "structure_relaxed_in_r2scan": {"lattice_angstrom": [[4.174, 5.904, 0.0], [-8.349, 5.904, 0.0], [-1.393, -2.476, 45.79]], "species": ["Ga", "Ga", "Ni", "Ga", "Ni", "Ni", "Ga", "Ni", "Ni", "Ni", "Ni", "Ni", "Ga", "Ga", "Ga", "Ga", "Ni", "Ni", "Ni", "Ni", "Ni", "Ni", "Ni", "Ni", "P", "P", "In", "In", "P", "P", "P", "In", "In", "P", "P", "In", "In", "P", "P", "In", "In", "In", "P", "P", "In", "P", "P", "In", "In", "P", "In", "In", "In", "P", "P", "P", "In", "In", "In", "P", "P", "P", "In", "In", "In", "P", "P", "P", "In", "In", "In", "P", "P", "P", "In", "In", "In", "P", "P", "P", "In", "In", "In", "P", "P", "P", "P", "In", "P", "In", "In", "P", "In", "In", "P", "P", "In", "P", "P", "P", "In", "In", "P", "In", "In", "In", "P", "P", "In", "In", "P", "Ga", "Ni", "Ni", "Ni", "Ni", "Ni", "Ni", "Ni", "Ni", "Ga", "Ga", "Ga", "Ga", "Ni", "Ni", "Ni", "Ni", "Ni", "Ni", "Ga", "Ni", "Ga", "Ga", "Ni", "Ga", "Ni", "Ni", "Ni", "Ni", "Ga", "Ga", "Ga", "Ga", "Ni", "Ni", "Ni", "Ni", "Ni", "Ni", "Ni", "Ni", "Ga", "Ga", "Ga", "Ga", "Ni", "Ni", "Ni", "Ni", "Ga", "Ga", "Ga", "Ga", "Ni", "Ni", "Ni", "Ni", "Ni", "Ni", "Ni", "Ni", "Ga", "Ga", "Ga", "Ga", "Ni", "Ni", "Ni", "Ni", "Ni", "Ni", "Ni", "Ni", "Ga", "Ga", "Ga", "Ga", "Ni", "Ni", "Ni", "Ni"], "cartesian_positions_angstrom": [[-5.981, 9.103, -17.901], [-8.058, 6.174, -17.858], [-1.822, 1.743, -17.868], [-3.894, 3.218, -17.803], [-3.916, 7.635, -17.823], [0.254, 4.706, -17.829], [-1.806, 6.149, -17.757], [-5.983, 4.719, -17.8], [2.499, 5.324, -16.848], [-3.763, 5.334, -16.692], [0.494, 2.34, -16.696], [-1.588, 8.213, -16.629], [-3.544, 9.637, -16.454], [-1.535, 3.724, -16.429], [-5.801, 6.785, -16.361], [0.451, 6.798, -16.282], [-5.678, 9.134, -15.463], [-1.546, 1.515, -15.42], [-7.954, 5.958, -15.357], [0.556, 4.566, -15.335], [-3.693, 3.233, -15.294], [-3.692, 7.397, -15.292], [-1.736, 5.8, -15.157], [-5.738, 4.659, -15.191], [2.506, 5.37, -14.614], [-3.776, 5.307, -14.321], [0.813, 2.271, -13.95], [-1.478, 8.147, -13.909], [-4.379, 8.785, -13.749], [-3.158, 10.618, -13.64], [-0.653, 4.745, -13.512], [-2.289, 2.726, -13.271], [-4.127, 6.078, -11.761], [-6.334, 7.505, -11.636], [-1.985, 7.493, -11.462], [-3.994, 11.698, -11.354], [-0.035, 5.869, -11.318], [2.142, 7.172, -11.254], [-4.139, 4.545, -9.559], [2.07, 2.917, -9.441], [-2.004, 8.923, -9.376], [-2.134, 2.947, -9.342], [-0.019, 4.359, -9.307], [-4.169, 10.252, -9.309], [-4.151, 5.896, -7.356], [-6.248, 7.368, -7.327], [-2.064, 7.398, -7.319], [4.174, 5.916, -7.293], [-0.002, 5.901, -7.281], [2.074, 7.374, -7.271], [-2.087, 8.855, -5.218], [-6.262, 8.855, -5.218], [-2.087, 2.952, -5.218], [-4.174, 4.428, -5.218], [-4.174, 10.331, -5.218], [0.0, 4.428, -5.218], [-4.174, 5.904, -3.131], [-4.174, 11.807, -3.131], [0.0, 5.904, -3.131], [-2.087, 7.38, -3.131], [-6.262, 7.38, -3.131], [2.087, 7.38, -3.131], [-2.087, 8.855, -1.044], [-6.262, 8.855, -1.044], [-2.087, 2.952, -1.044], [-4.174, 4.428, -1.044], [-4.174, 10.331, -1.044], [0.0, 4.428, -1.044], [-4.174, 5.904, 1.044], [-8.349, 5.904, 1.044], [0.0, 5.904, 1.044], [-2.087, 7.38, 1.044], [-6.262, 7.38, 1.044], [2.087, 7.38, 1.044], [-2.087, 8.855, 3.131], [-6.262, 8.855, 3.131], [-2.087, 2.952, 3.131], [-4.174, 4.428, 3.131], [-4.174, 10.331, 3.131], [0.0, 4.428, 3.131], [-4.174, 5.904, 5.218], [-8.349, 5.904, 5.218], [0.0, 5.904, 5.218], [-2.087, 7.38, 5.218], [-6.262, 7.38, 5.218], [2.087, 7.38, 5.218], [-4.204, 4.378, 7.252], [-2.068, 2.985, 7.275], [0.025, 4.443, 7.292], [-2.13, 8.826, 7.321], [-6.257, 8.835, 7.345], [-4.187, 10.342, 7.331], [0.052, 5.988, 9.322], [-4.239, 5.81, 9.333], [-2.053, 1.565, 9.382], [-2.149, 7.287, 9.376], [4.149, 5.921, 9.421], [-6.26, 7.355, 9.46], [0.145, 4.499, 11.354], [-4.283, 4.244, 11.35], [-1.97, 3.067, 11.458], [-2.266, 8.74, 11.456], [-4.228, 10.374, 11.511], [-6.228, 8.723, 11.663], [-4.904, 5.622, 13.381], [0.978, 5.611, 13.465], [-3.146, 7.677, 13.656], [-1.611, 1.845, 13.664], [-4.18, 11.067, 14.011], [-2.11, 5.218, 14.308], [-6.414, 8.227, 14.357], [-0.071, 8.133, 14.593], [-0.02, 1.631, 15.244], [-4.362, 8.67, 15.248], [-6.325, 6.15, 15.355], [2.01, 4.286, 15.435], [-2.175, 2.955, 15.496], [-2.101, 7.516, 15.636], [-4.264, 4.361, 15.638], [-0.135, 5.962, 15.68], [-2.302, 9.757, 16.366], [2.023, 6.624, 16.519], [-0.122, 3.731, 16.553], [-4.244, 6.62, 16.569], [-4.266, 11.077, 16.711], [-6.315, 8.108, 16.842], [-2.16, 5.119, 16.976], [0.014, 8.07, 17.017], [-4.005, 8.706, 17.876], [-6.13, 5.743, 17.917], [0.126, 1.314, 17.887], [-1.928, 2.782, 18.007], [2.238, 4.29, 17.944], [-1.953, 7.248, 18.026], [0.148, 5.74, 18.062], [-4.086, 4.276, 18.057], [-1.784, 9.309, 19.147], [2.421, 6.362, 19.113], [-3.846, 6.363, 19.127], [0.343, 3.384, 19.098], [0.391, 7.794, 19.431], [-3.789, 10.743, 19.295], [-1.698, 4.83, 19.409], [-5.868, 7.79, 19.315], [-1.741, 7.076, 20.506], [2.446, 4.128, 20.445], [-3.822, 4.132, 20.518], [0.353, 1.168, 20.438], [0.361, 5.591, 20.502], [-3.832, 8.559, 20.44], [-1.721, 2.645, 20.486], [-5.914, 5.604, 20.443], [-1.774, 9.317, 21.581], [2.411, 6.36, 21.573], [-3.867, 6.374, 21.576], [0.328, 3.404, 21.566], [0.38, 7.797, 21.859], [-3.794, 10.749, 21.79], [-1.707, 4.843, 21.856], [-5.893, 7.803, 21.797], [-1.529, 6.928, 22.987], [2.656, 3.98, 22.946], [-3.613, 3.982, 22.993], [0.559, 1.021, 22.94], [0.562, 5.452, 22.979], [-3.614, 8.406, 22.959], [-1.524, 2.502, 22.974], [-5.701, 5.457, 22.954], [-1.344, 9.015, 24.123], [2.827, 6.063, 24.101], [-3.432, 6.064, 24.126], [0.754, 3.105, 24.086], [0.796, 7.504, 24.371], [-3.364, 10.444, 24.343], [-1.282, 4.54, 24.383], [-5.459, 7.499, 24.351], [-1.326, 6.783, 25.48], [-5.486, 9.74, 25.437], [-3.411, 3.835, 25.488], [-7.584, 6.778, 25.425], [0.765, 5.317, 25.456], [-3.405, 8.252, 25.467], [-1.325, 2.355, 25.46], [-5.49, 5.313, 25.462], [-1.352, 9.022, 26.588], [2.82, 6.077, 26.57], [-3.444, 6.07, 26.614], [0.716, 3.127, 26.521], [0.79, 7.512, 26.82], [-3.377, 10.446, 26.791], [-1.312, 4.559, 26.852], [-5.469, 7.518, 26.809]]}}, {"contact_face": "(201)", "contact_strains_percent": [2.6, -2.8], "area_angstrom2": 73.9, "formula": "Ga32In36Ni56P39", "electron_barrier_eV": 0.25, "hole_barrier_eV": 1.09, "interface_energy_J_per_m2": 0.93, "k_mesh": [4, 4, 1], "largest_force_eV_per_angstrom": 0.041, "relaxation_settled": true, "thickest_mixed_layer_angstrom": 0.0, "contact_atoms": 88, "contact_atoms_over_3.6_angstrom_from_the_semiconductors": 56, "structure_from_the_learned_potential": {"lattice_angstrom": [[4.174, 5.904, 0.0], [-8.349, 5.904, 0.0], [-2.62, 0.746, 39.146]], "species": ["Ni", "Ni", "Ni", "Ga", "Ni", "Ga", "Ni", "Ni", "Ni", "Ni", "Ni", "Ga", "Ga", "Ga", "Ga", "Ni", "Ni", "Ni", "Ga", "Ni", "Ni", "Ga", "Ni", "Ni", "P", "P", "P", "In", "P", "P", "In", "In", "In", "P", "In", "In", "P", "P", "P", "P", "In", "In", "P", "In", "In", "In", "In", "P", "P", "P", "In", "In", "In", "P", "P", "P", "In", "In", "In", "P", "P", "P", "In", "In", "In", "P", "P", "P", "In", "In", "In", "P", "P", "P", "In", "In", "In", "P", "P", "P", "P", "P", "In", "In", "In", "P", "P", "In", "In", "P", "P", "In", "In", "P", "P", "In", "In", "P", "P", "Ni", "Ni", "Ni", "Ni", "Ni", "Ga", "Ga", "Ni", "Ga", "Ni", "Ni", "Ga", "Ga", "Ni", "Ga", "Ni", "Ni", "Ni", "Ni", "Ga", "Ni", "Ni", "Ni", "Ga", "Ni", "Ni", "Ni", "Ni", "Ga", "Ga", "Ga", "Ga", "Ni", "Ni", "Ga", "Ga", "Ni", "Ni", "Ni", "Ni", "Ni", "Ni", "Ni", "Ni", "Ga", "Ga", "Ga", "Ga", "Ni", "Ni", "Ga", "Ga", "Ni", "Ni", "Ni", "Ni", "Ni", "Ni", "Ni", "Ni", "Ga", "Ga", "Ga", "Ga"], "cartesian_positions_angstrom": [[-4.193, 5.822, -16.064], [2.04, 5.83, -15.982], [-4.113, 10.182, -15.943], [-6.173, 7.224, -15.944], [-1.997, 4.27, -15.859], [0.062, 7.203, -15.788], [-1.888, 8.597, -15.758], [0.221, 2.702, -15.65], [-4.175, 8.06, -14.739], [-6.321, 5.061, -14.716], [-2.124, 2.138, -14.639], [-0.195, 0.441, -14.649], [-4.098, 3.854, -14.633], [-2.261, 6.301, -14.592], [2.192, 3.905, -14.558], [-0.02, 5.084, -14.496], [-6.501, 7.527, -13.602], [-4.476, 6.013, -13.473], [-2.206, 8.778, -13.388], [-4.065, 10.181, -13.318], [-0.121, 7.588, -13.298], [-0.144, 2.922, -13.277], [1.958, 6.076, -13.248], [-2.145, 4.195, -13.229], [-4.615, 8.116, -12.558], [-6.428, 5.491, -12.484], [-2.437, 2.213, -12.237], [-0.048, 5.342, -11.791], [1.035, 1.595, -11.511], [-1.459, 7.644, -11.419], [-3.237, 5.715, -11.373], [3.391, 5.58, -11.288], [-2.106, 2.844, -9.547], [-0.012, 4.372, -9.413], [-1.939, 9.104, -9.413], [-6.327, 8.692, -9.39], [-3.994, 4.574, -9.266], [-4.252, 10.189, -9.258], [2.069, 7.366, -7.368], [-2.027, 7.486, -7.362], [-0.026, 5.895, -7.332], [4.118, 5.875, -7.276], [-6.291, 7.302, -7.275], [-4.092, 6.012, -7.208], [-2.087, 8.855, -5.218], [-6.262, 8.855, -5.218], [-2.087, 2.952, -5.218], [-4.174, 4.428, -5.218], [-4.174, 10.331, -5.218], [0.0, 4.428, -5.218], [-4.174, 5.904, -3.131], [-4.174, 11.807, -3.131], [0.0, 5.904, -3.131], [-2.087, 7.38, -3.131], [-6.262, 7.38, -3.131], [2.087, 7.38, -3.131], [-2.087, 8.855, -1.044], [-6.262, 8.855, -1.044], [-2.087, 2.952, -1.044], [-4.174, 4.428, -1.044], [-4.174, 10.331, -1.044], [0.0, 4.428, -1.044], [-4.174, 5.904, 1.044], [-8.349, 5.904, 1.044], [0.0, 5.904, 1.044], [-2.087, 7.38, 1.044], [-6.262, 7.38, 1.044], [2.087, 7.38, 1.044], [-2.087, 8.855, 3.131], [-6.262, 8.855, 3.131], [-2.087, 2.952, 3.131], [-4.174, 4.428, 3.131], [-4.174, 10.331, 3.131], [0.0, 4.428, 3.131], [-4.174, 5.904, 5.218], [-8.349, 5.904, 5.218], [0.0, 5.904, 5.218], [-2.087, 7.38, 5.218], [-6.262, 7.38, 5.218], [2.087, 7.38, 5.218], [0.004, 4.383, 7.258], [-4.208, 4.354, 7.25], [-2.152, 8.86, 7.262], [-6.224, 8.898, 7.279], [-2.096, 2.935, 7.324], [-4.178, 10.424, 7.437], [-2.088, 7.166, 9.173], [-4.252, 5.835, 9.286], [0.14, 5.84, 9.303], [-6.238, 7.452, 9.366], [-2.105, 1.591, 9.508], [0.008, 0.079, 9.651], [-2.334, 8.716, 11.1], [-4.89, 4.736, 11.474], [0.682, 4.733, 11.587], [-5.767, 8.18, 11.756], [1.037, 8.128, 11.83], [-3.964, 10.851, 12.169], [-1.395, 4.618, 12.47], [-6.124, 5.805, 13.022], [2.366, 4.532, 13.052], [-3.624, 4.451, 13.193], [0.245, 6.096, 13.254], [-3.703, 8.867, 13.271], [0.362, 1.452, 13.294], [-1.725, 7.351, 13.36], [-1.508, 2.833, 13.691], [-4.1, 6.536, 14.435], [-5.988, 8.215, 14.439], [-3.977, 11.105, 14.484], [2.218, 6.509, 14.574], [-1.619, 9.843, 14.555], [0.279, 8.23, 14.601], [0.459, 3.969, 14.603], [-1.803, 5.248, 14.619], [0.023, 1.716, 15.659], [-2.038, 7.602, 15.702], [-6.135, 6.06, 15.714], [-4.008, 8.984, 15.737], [0.166, 6.079, 15.845], [-3.897, 4.555, 15.909], [2.372, 4.5, 15.913], [-1.941, 3.115, 15.95], [-2.033, 9.832, 17.026], [0.063, 3.935, 17.076], [-4.133, 6.866, 17.008], [2.14, 6.858, 17.086], [-1.899, 5.59, 17.096], [-3.987, 11.481, 16.996], [-0.084, 8.181, 17.074], [-6.339, 8.153, 16.98], [-2.244, 3.333, 18.261], [-4.312, 9.217, 18.126], [-4.227, 4.738, 18.295], [2.053, 4.716, 18.278], [-0.04, 1.779, 18.274], [-2.142, 7.688, 18.304], [-6.211, 6.135, 18.363], [0.062, 6.138, 18.442], [-4.316, 11.433, 19.495], [-2.241, 5.544, 19.575], [-6.396, 8.483, 19.495], [-0.153, 8.496, 19.57], [-4.19, 7.194, 19.524], [2.071, 7.193, 19.55], [-2.359, 9.781, 19.531], [-0.268, 3.885, 19.554], [-4.508, 4.938, 20.681], [1.733, 4.949, 20.631], [-6.497, 6.332, 20.738], [-0.258, 6.354, 20.805], [-2.33, 3.399, 20.83], [-4.407, 9.291, 20.764], [-0.13, 1.836, 20.86], [-2.244, 7.752, 20.944], [1.741, 7.154, 22.014], [-4.517, 7.15, 22.023], [-0.35, 4.212, 22.035], [-2.42, 10.09, 22.034], [1.883, 2.913, 21.962], [-0.204, 8.818, 22.061], [3.705, 5.478, 21.978], [-2.563, 5.487, 22.095]]}, "structure_relaxed_in_r2scan": {"lattice_angstrom": [[4.174, 5.904, 0.0], [-8.349, 5.904, 0.0], [-2.573, 0.707, 39.168]], "species": ["Ni", "Ni", "Ni", "Ga", "Ni", "Ga", "Ni", "Ni", "Ni", "Ni", "Ni", "Ga", "Ga", "Ga", "Ga", "Ni", "Ni", "Ni", "Ga", "Ni", "Ni", "Ga", "Ni", "Ni", "P", "P", "P", "In", "P", "P", "In", "In", "In", "P", "In", "In", "P", "P", "P", "P", "In", "In", "P", "In", "In", "In", "In", "P", "P", "P", "In", "In", "In", "P", "P", "P", "In", "In", "In", "P", "P", "P", "In", "In", "In", "P", "P", "P", "In", "In", "In", "P", "P", "P", "In", "In", "In", "P", "P", "P", "P", "P", "In", "In", "In", "P", "P", "In", "In", "P", "P", "In", "In", "P", "P", "In", "In", "P", "P", "Ni", "Ni", "Ni", "Ni", "Ni", "Ga", "Ga", "Ni", "Ga", "Ni", "Ni", "Ga", "Ga", "Ni", "Ga", "Ni", "Ni", "Ni", "Ni", "Ga", "Ni", "Ni", "Ni", "Ga", "Ni", "Ni", "Ni", "Ni", "Ga", "Ga", "Ga", "Ga", "Ni", "Ni", "Ga", "Ga", "Ni", "Ni", "Ni", "Ni", "Ni", "Ni", "Ni", "Ni", "Ga", "Ga", "Ga", "Ga", "Ni", "Ni", "Ga", "Ga", "Ni", "Ni", "Ni", "Ni", "Ni", "Ni", "Ni", "Ni", "Ga", "Ga", "Ga", "Ga"], "cartesian_positions_angstrom": [[-4.195, 5.832, -16.07], [2.032, 5.834, -16.005], [-4.115, 10.198, -15.941], [-6.177, 7.243, -15.945], [-2.003, 4.276, -15.868], [0.05, 7.212, -15.787], [-1.885, 8.617, -15.766], [0.217, 2.715, -15.661], [-4.174, 8.077, -14.73], [-6.307, 5.066, -14.733], [-2.135, 2.132, -14.651], [-0.194, 0.462, -14.66], [-4.089, 3.854, -14.621], [-2.255, 6.305, -14.593], [2.196, 3.907, -14.552], [-0.014, 5.084, -14.51], [-6.489, 7.514, -13.613], [-4.448, 6.004, -13.509], [-2.214, 8.773, -13.385], [-4.047, 10.213, -13.349], [-0.123, 7.575, -13.299], [-0.14, 2.91, -13.287], [1.971, 6.078, -13.252], [-2.119, 4.196, -13.23], [-4.612, 8.131, -12.534], [-6.398, 5.505, -12.473], [-2.434, 2.213, -12.246], [-0.034, 5.334, -11.786], [1.047, 1.558, -11.51], [-1.443, 7.635, -11.419], [-3.263, 5.72, -11.392], [3.405, 5.556, -11.3], [-2.111, 2.84, -9.556], [-0.014, 4.364, -9.403], [-1.939, 9.105, -9.42], [-6.34, 8.68, -9.39], [-3.995, 4.577, -9.268], [-4.264, 10.172, -9.257], [2.066, 7.37, -7.357], [-2.025, 7.496, -7.361], [-0.027, 5.895, -7.336], [4.113, 5.871, -7.282], [-6.294, 7.299, -7.266], [-4.087, 6.012, -7.213], [-2.087, 8.855, -5.218], [-6.262, 8.855, -5.218], [-2.087, 2.952, -5.218], [-4.174, 4.428, -5.218], [-4.174, 10.331, -5.218], [0.0, 4.428, -5.218], [-4.174, 5.904, -3.131], [-4.174, 11.807, -3.131], [0.0, 5.904, -3.131], [-2.087, 7.38, -3.131], [-6.262, 7.38, -3.131], [2.087, 7.38, -3.131], [-2.087, 8.855, -1.044], [-6.262, 8.855, -1.044], [-2.087, 2.952, -1.044], [-4.174, 4.428, -1.044], [-4.174, 10.331, -1.044], [0.0, 4.428, -1.044], [-4.174, 5.904, 1.044], [-8.349, 5.904, 1.044], [0.0, 5.904, 1.044], [-2.087, 7.38, 1.044], [-6.262, 7.38, 1.044], [2.087, 7.38, 1.044], [-2.087, 8.855, 3.131], [-6.262, 8.855, 3.131], [-2.087, 2.952, 3.131], [-4.174, 4.428, 3.131], [-4.174, 10.331, 3.131], [0.0, 4.428, 3.131], [-4.174, 5.904, 5.218], [-8.349, 5.904, 5.218], [0.0, 5.904, 5.218], [-2.087, 7.38, 5.218], [-6.262, 7.38, 5.218], [2.087, 7.38, 5.218], [0.006, 4.387, 7.247], [-4.207, 4.361, 7.244], [-2.152, 8.858, 7.271], [-6.215, 8.903, 7.28], [-2.095, 2.943, 7.326], [-4.172, 10.433, 7.428], [-2.089, 7.176, 9.189], [-4.253, 5.844, 9.28], [0.144, 5.862, 9.287], [-6.228, 7.468, 9.373], [-2.103, 1.609, 9.505], [0.015, 0.088, 9.646], [-2.359, 8.748, 11.102], [-4.905, 4.755, 11.468], [0.676, 4.785, 11.58], [-5.735, 8.168, 11.778], [1.04, 8.113, 11.832], [-4.028, 10.903, 12.16], [-1.374, 4.606, 12.474], [-6.164, 5.804, 13.012], [2.322, 4.54, 13.041], [-3.599, 4.465, 13.155], [0.201, 6.119, 13.265], [-3.721, 8.932, 13.264], [0.334, 1.47, 13.283], [-1.756, 7.376, 13.369], [-1.54, 2.845, 13.708], [-4.113, 6.542, 14.414], [-6.013, 8.207, 14.452], [-3.998, 11.12, 14.498], [2.196, 6.513, 14.566], [-1.625, 9.852, 14.538], [0.254, 8.252, 14.618], [0.44, 3.967, 14.6], [-1.828, 5.254, 14.627], [0.02, 1.706, 15.655], [-2.032, 7.606, 15.73], [-6.136, 6.053, 15.72], [-4.018, 8.986, 15.722], [0.154, 6.084, 15.851], [-3.923, 4.562, 15.914], [2.358, 4.499, 15.916], [-1.949, 3.117, 15.957], [-2.028, 9.823, 17.032], [0.061, 3.93, 17.076], [-4.128, 6.864, 17.009], [2.143, 6.851, 17.091], [-1.901, 5.584, 17.097], [-3.982, 11.482, 17.001], [-0.076, 8.176, 17.088], [-6.342, 8.143, 16.983], [-2.228, 3.316, 18.272], [-4.305, 9.211, 18.118], [-4.216, 4.728, 18.3], [2.058, 4.702, 18.278], [-0.033, 1.773, 18.287], [-2.133, 7.68, 18.312], [-6.199, 6.125, 18.371], [0.069, 6.127, 18.448], [-4.304, 11.419, 19.503], [-2.229, 5.534, 19.578], [-6.376, 8.467, 19.512], [-0.144, 8.489, 19.58], [-4.169, 7.192, 19.53], [2.088, 7.183, 19.555], [-2.352, 9.761, 19.541], [-0.255, 3.87, 19.557], [-4.489, 4.928, 20.683], [1.75, 4.937, 20.635], [-6.484, 6.317, 20.746], [-0.241, 6.339, 20.807], [-2.312, 3.385, 20.837], [-4.388, 9.276, 20.775], [-0.116, 1.827, 20.88], [-2.221, 7.733, 20.966], [1.766, 7.135, 22.02], [-4.495, 7.128, 22.034], [-0.321, 4.198, 22.039], [-2.388, 10.074, 22.046], [1.917, 2.901, 21.991], [-0.175, 8.8, 22.078], [3.731, 5.456, 21.99], [-2.539, 5.464, 22.109]]}}, {"contact_face": "(001)", "contact_strains_percent": [3.7, -4.4], "area_angstrom2": 98.6, "formula": "Ga39In52Ni72P52", "electron_barrier_eV": 0.41, "hole_barrier_eV": 0.93, "interface_energy_J_per_m2": 1.0, "k_mesh": [4, 4, 1], "largest_force_eV_per_angstrom": 0.044, "relaxation_settled": true, "thickest_mixed_layer_angstrom": 1.5, "contact_atoms": 111, "contact_atoms_over_3.6_angstrom_from_the_semiconductors": 63, "structure_from_the_learned_potential": {"lattice_angstrom": [[8.349, 5.904, 0.0], [-8.349, 5.904, 0.0], [6.864, 0.573, 40.074]], "species": ["Ga", "Ni", "Ni", "Ni", "Ga", "Ga", "Ga", "Ni", "Ni", "Ga", "Ga", "Ni", "Ga", "Ni", "Ni", "Ga", "Ni", "Ni", "Ni", "Ni", "Ni", "Ni", "Ni", "Ni", "Ga", "Ni", "Ni", "Ga", "Ga", "Ni", "P", "In", "P", "P", "P", "In", "In", "In", "P", "In", "In", "In", "P", "In", "P", "P", "P", "P", "In", "In", "P", "In", "In", "P", "In", "In", "In", "In", "P", "P", "P", "P", "In", "In", "In", "In", "P", "P", "P", "P", "In", "In", "In", "In", "P", "P", "P", "P", "In", "In", "In", "In", "P", "P", "P", "P", "In", "In", "In", "In", "P", "P", "P", "P", "In", "In", "In", "In", "P", "P", "P", "P", "In", "P", "In", "P", "P", "P", "In", "In", "In", "P", "In", "In", "P", "P", "In", "P", "P", "P", "P", "In", "In", "P", "In", "In", "In", "In", "In", "In", "Ni", "P", "P", "P", "Ga", "P", "Ni", "Ga", "Ga", "Ni", "Ni", "Ni", "Ga", "Ni", "Ni", "Ni", "Ni", "Ni", "Ni", "Ni", "Ni", "Ni", "Ni", "Ni", "Ga", "Ni", "Ga", "Ga", "Ga", "Ga", "Ni", "Ni", "Ga", "Ni", "Ni", "Ga", "Ga", "Ni", "Ni", "Ni", "Ni", "Ni", "Ni", "Ni", "Ni", "Ga", "Ga", "Ga", "Ga", "Ni", "Ni", "Ni", "Ni", "Ga", "Ga", "Ga", "Ga", "Ni", "Ni", "Ni", "Ni", "Ga", "Ga", "Ga", "Ga", "Ni", "Ni", "Ni", "Ni", "Ni", "Ni", "Ni", "Ni", "Ni", "Ni", "Ni", "Ni", "Ga", "Ga", "Ga", "Ga", "Ni", "Ni", "Ni", "Ni"], "cartesian_positions_angstrom": [[-6.143, 5.054, -15.262], [-4.831, 7.055, -15.254], [-4.085, 3.146, -15.21], [2.081, 4.716, -15.192], [-0.74, 9.618, -15.129], [4.305, 3.523, -15.165], [3.523, 6.689, -15.129], [-0.706, 4.079, -15.098], [5.709, 5.467, -15.136], [1.298, 2.328, -15.111], [0.113, 6.452, -15.086], [-0.008, 0.305, -15.074], [-1.933, 1.951, -15.051], [1.557, 8.459, -15.06], [-2.126, 7.605, -15.06], [-2.939, 5.27, -15.013], [0.813, 10.331, -13.428], [1.944, 6.436, -13.318], [-2.438, 9.477, -13.311], [-2.383, 3.59, -13.291], [2.763, 3.2, -13.312], [-4.954, 4.397, -13.332], [-0.155, 8.071, -13.229], [-6.296, 6.657, -13.219], [0.559, 4.422, -13.111], [-0.308, 2.103, -13.093], [-1.442, 5.963, -13.09], [-3.904, 7.371, -13.134], [7.012, 5.696, -13.065], [4.121, 7.832, -12.968], [2.06, 8.61, -12.867], [4.112, 5.261, -12.268], [-2.242, 1.894, -11.894], [-1.861, 7.87, -11.879], [1.489, 2.316, -11.766], [-3.356, 5.091, -11.478], [-7.356, 5.573, -11.22], [0.628, 6.451, -11.066], [4.152, 4.576, -9.622], [-2.138, 8.969, -9.486], [1.961, 8.521, -9.469], [-2.068, 2.822, -9.433], [-0.108, 4.568, -9.365], [2.026, 3.159, -9.369], [-4.265, 4.229, -9.296], [0.071, 10.311, -9.227], [-2.113, 7.44, -7.386], [2.125, 1.533, -7.371], [4.188, 5.848, -7.361], [-4.168, 5.891, -7.333], [6.277, 7.341, -7.301], [-0.044, 5.938, -7.246], [0.055, 0.062, -7.232], [2.106, 7.312, -7.224], [-2.087, 8.855, -5.218], [2.087, 2.952, -5.218], [2.087, 8.855, -5.218], [-2.087, 2.952, -5.218], [-4.174, 4.428, -5.218], [0.0, 10.331, -5.218], [0.0, 4.428, -5.218], [4.174, 4.428, -5.218], [0.0, 0.0, -3.131], [4.174, 5.904, -3.131], [-4.174, 5.904, -3.131], [0.0, 5.904, -3.131], [-2.087, 7.38, -3.131], [-6.262, 7.38, -3.131], [2.087, 7.38, -3.131], [6.262, 7.38, -3.131], [2.087, 2.952, -1.044], [-2.087, 2.952, -1.044], [-2.087, 8.855, -1.044], [2.087, 8.855, -1.044], [0.0, 10.331, -1.044], [4.174, 4.428, -1.044], [-4.174, 4.428, -1.044], [0.0, 4.428, -1.044], [4.174, 5.904, 1.044], [0.0, 5.904, 1.044], [-8.349, 5.904, 1.044], [-4.174, 5.904, 1.044], [-6.262, 7.38, 1.044], [6.262, 7.38, 1.044], [-2.087, 7.38, 1.044], [2.087, 7.38, 1.044], [-2.087, 2.952, 3.131], [2.087, 8.855, 3.131], [2.087, 2.952, 3.131], [-2.087, 8.855, 3.131], [4.174, 4.428, 3.131], [0.0, 4.428, 3.131], [0.0, 10.331, 3.131], [-4.174, 4.428, 3.131], [0.0, 5.904, 5.218], [-4.174, 5.904, 5.218], [4.174, 5.904, 5.218], [0.0, 0.0, 5.218], [6.262, 7.38, 5.218], [2.087, 7.38, 5.218], [-6.262, 7.38, 5.218], [-2.087, 7.38, 5.218], [-2.093, 2.958, 7.278], [4.17, 4.394, 7.281], [2.08, 8.877, 7.297], [-4.168, 4.437, 7.302], [-0.008, 4.426, 7.305], [-0.013, 10.316, 7.309], [2.076, 2.942, 7.316], [-2.088, 8.825, 7.355], [4.122, 5.932, 9.309], [6.259, 7.333, 9.302], [-0.008, 5.936, 9.359], [-4.14, 5.925, 9.38], [2.057, 7.402, 9.382], [-6.263, 7.329, 9.39], [-0.003, 11.761, 9.417], [-2.081, 7.42, 9.546], [-4.154, 4.228, 11.288], [4.07, 4.378, 11.321], [0.033, 4.371, 11.381], [-2.038, 2.808, 11.446], [2.053, 2.757, 11.567], [0.038, 10.431, 11.59], [2.019, 8.695, 11.604], [-2.091, 8.929, 11.706], [-1.317, 1.06, 13.478], [-4.535, 5.126, 13.551], [3.959, 5.455, 13.573], [0.258, 5.538, 13.585], [0.672, 10.992, 13.664], [-6.555, 7.037, 13.724], [-0.227, 8.841, 14.126], [-3.361, 8.426, 14.158], [2.29, 7.734, 14.205], [4.555, 8.252, 15.142], [-5.298, 8.037, 15.262], [-2.619, 6.451, 15.373], [1.087, 3.504, 15.423], [2.244, 5.598, 15.499], [0.417, 1.24, 15.515], [0.224, 7.193, 15.545], [-0.846, 10.922, 15.555], [-5.962, 5.667, 15.575], [5.512, 6.358, 15.586], [-1.657, 2.717, 15.618], [4.464, 4.119, 15.632], [1.235, 9.462, 15.649], [-1.776, 8.695, 15.712], [-3.658, 4.376, 15.762], [-0.801, 4.946, 15.8], [2.101, 7.621, 17.272], [4.756, 8.206, 17.364], [2.636, 3.796, 17.369], [3.938, 5.832, 17.386], [-4.181, 6.15, 17.42], [-5.483, 4.09, 17.407], [-6.362, 7.316, 17.437], [-1.314, 1.108, 17.457], [-3.521, 8.477, 17.458], [0.656, 11.204, 17.476], [-1.484, 6.771, 17.509], [0.769, 5.598, 17.486], [-0.009, 3.121, 17.524], [6.168, 4.638, 17.496], [-0.119, 8.778, 17.525], [-2.195, 4.321, 17.606], [5.462, 6.43, 19.287], [-0.688, 4.946, 19.369], [1.384, 9.404, 19.322], [-4.933, 7.9, 19.345], [-3.916, 4.176, 19.345], [-1.822, 8.644, 19.318], [0.328, 1.264, 19.35], [2.381, 5.695, 19.336], [3.374, 7.892, 19.267], [-2.873, 6.406, 19.35], [-0.744, 10.868, 19.335], [1.396, 3.478, 19.357], [-1.794, 2.703, 19.342], [0.326, 7.183, 19.33], [-5.942, 5.697, 19.327], [4.425, 4.215, 19.304], [4.023, 5.837, 21.189], [-2.24, 4.335, 21.183], [-0.167, 8.807, 21.171], [1.95, 1.404, 21.231], [2.023, 7.604, 21.201], [-4.237, 6.094, 21.228], [6.166, 4.628, 21.17], [-0.066, 3.13, 21.199], [-5.522, 4.069, 21.22], [-3.421, 8.485, 21.196], [-1.362, 1.096, 21.207], [0.766, 5.545, 21.224], [4.821, 8.203, 21.155], [-1.42, 6.749, 21.168], [0.651, 11.191, 21.216], [2.777, 3.783, 21.228], [5.47, 6.416, 23.105], [-0.779, 4.925, 23.054], [1.279, 9.404, 23.05], [-4.843, 7.863, 23.094], [-3.838, 4.203, 23.059], [-1.809, 8.65, 23.076], [0.291, 1.251, 23.092], [2.42, 5.694, 23.053], [3.477, 7.919, 23.04], [-2.775, 6.418, 23.06], [-0.822, 10.866, 23.058], [1.338, 3.464, 23.057], [-1.788, 2.701, 23.096], [0.252, 7.185, 23.039], [-5.951, 5.68, 23.089], [4.483, 4.206, 23.095]]}, "structure_relaxed_in_r2scan": {"lattice_angstrom": [[8.349, 5.904, 0.0], [-8.349, 5.904, 0.0], [6.861, 0.565, 40.09]], "species": ["Ga", "Ni", "Ni", "Ni", "Ga", "Ga", "Ga", "Ni", "Ni", "Ga", "Ga", "Ni", "Ga", "Ni", "Ni", "Ga", "Ni", "Ni", "Ni", "Ni", "Ni", "Ni", "Ni", "Ni", "Ga", "Ni", "Ni", "Ga", "Ga", "Ni", "P", "In", "P", "P", "P", "In", "In", "In", "P", "In", "In", "In", "P", "In", "P", "P", "P", "P", "In", "In", "P", "In", "In", "P", "In", "In", "In", "In", "P", "P", "P", "P", "In", "In", "In", "In", "P", "P", "P", "P", "In", "In", "In", "In", "P", "P", "P", "P", "In", "In", "In", "In", "P", "P", "P", "P", "In", "In", "In", "In", "P", "P", "P", "P", "In", "In", "In", "In", "P", "P", "P", "P", "In", "P", "In", "P", "P", "P", "In", "In", "In", "P", "In", "In", "P", "P", "In", "P", "P", "P", "P", "In", "In", "P", "In", "In", "In", "In", "In", "In", "Ni", "P", "P", "P", "Ga", "P", "Ni", "Ga", "Ga", "Ni", "Ni", "Ni", "Ga", "Ni", "Ni", "Ni", "Ni", "Ni", "Ni", "Ni", "Ni", "Ni", "Ni", "Ni", "Ga", "Ni", "Ga", "Ga", "Ga", "Ga", "Ni", "Ni", "Ga", "Ni", "Ni", "Ga", "Ga", "Ni", "Ni", "Ni", "Ni", "Ni", "Ni", "Ni", "Ni", "Ga", "Ga", "Ga", "Ga", "Ni", "Ni", "Ni", "Ni", "Ga", "Ga", "Ga", "Ga", "Ni", "Ni", "Ni", "Ni", "Ga", "Ga", "Ga", "Ga", "Ni", "Ni", "Ni", "Ni", "Ni", "Ni", "Ni", "Ni", "Ni", "Ni", "Ni", "Ni", "Ga", "Ga", "Ga", "Ga", "Ni", "Ni", "Ni", "Ni"], "cartesian_positions_angstrom": [[-6.129, 5.056, -15.24], [-4.816, 7.066, -15.276], [-4.049, 3.13, -15.227], [2.069, 4.714, -15.226], [-0.723, 9.601, -15.123], [4.293, 3.536, -15.153], [3.541, 6.675, -15.111], [-0.724, 4.105, -15.128], [5.724, 5.452, -15.171], [1.274, 2.324, -15.107], [0.112, 6.455, -15.086], [-0.0, 0.292, -15.073], [-1.899, 1.948, -15.035], [1.591, 8.441, -15.036], [-2.142, 7.599, -15.075], [-2.953, 5.273, -15.0], [0.82, 10.316, -13.412], [1.929, 6.414, -13.324], [-2.425, 9.461, -13.315], [-2.379, 3.583, -13.296], [2.697, 3.241, -13.326], [-4.955, 4.373, -13.322], [-0.17, 8.062, -13.238], [-6.297, 6.663, -13.247], [0.5, 4.384, -13.101], [-0.297, 2.024, -13.023], [-1.413, 5.952, -13.094], [-3.96, 7.415, -13.127], [7.012, 5.672, -13.074], [4.115, 7.843, -12.99], [2.047, 8.592, -12.816], [4.123, 5.28, -12.26], [-2.258, 1.886, -11.887], [-1.915, 7.824, -11.896], [1.509, 2.315, -11.729], [-3.356, 5.104, -11.498], [-7.337, 5.618, -11.219], [0.618, 6.445, -11.041], [4.166, 4.572, -9.614], [-2.135, 8.947, -9.498], [1.943, 8.529, -9.472], [-2.075, 2.815, -9.432], [-0.109, 4.55, -9.373], [2.044, 3.162, -9.346], [-4.262, 4.231, -9.315], [0.059, 10.314, -9.266], [-2.109, 7.44, -7.381], [2.128, 1.526, -7.359], [4.196, 5.853, -7.361], [-4.159, 5.885, -7.339], [6.284, 7.343, -7.292], [-0.035, 5.935, -7.258], [0.056, 0.048, -7.249], [2.111, 7.32, -7.225], [-2.087, 8.855, -5.218], [2.087, 2.952, -5.218], [2.087, 8.855, -5.218], [-2.087, 2.952, -5.218], [-4.174, 4.428, -5.218], [0.0, 10.331, -5.218], [0.0, 4.428, -5.218], [4.174, 4.428, -5.218], [0.0, 0.0, -3.131], [4.174, 5.904, -3.131], [-4.174, 5.904, -3.131], [0.0, 5.904, -3.131], [-2.087, 7.38, -3.131], [-6.262, 7.38, -3.131], [2.087, 7.38, -3.131], [6.262, 7.38, -3.131], [2.087, 2.952, -1.044], [-2.087, 2.952, -1.044], [-2.087, 8.855, -1.044], [2.087, 8.855, -1.044], [0.0, 10.331, -1.044], [4.174, 4.428, -1.044], [-4.174, 4.428, -1.044], [0.0, 4.428, -1.044], [4.174, 5.904, 1.044], [0.0, 5.904, 1.044], [-8.349, 5.904, 1.044], [-4.174, 5.904, 1.044], [-6.262, 7.38, 1.044], [6.262, 7.38, 1.044], [-2.087, 7.38, 1.044], [2.087, 7.38, 1.044], [-2.087, 2.952, 3.131], [2.087, 8.855, 3.131], [2.087, 2.952, 3.131], [-2.087, 8.855, 3.131], [4.174, 4.428, 3.131], [0.0, 4.428, 3.131], [0.0, 10.331, 3.131], [-4.174, 4.428, 3.131], [0.0, 5.904, 5.218], [-4.174, 5.904, 5.218], [4.174, 5.904, 5.218], [0.0, 0.0, 5.218], [6.262, 7.38, 5.218], [2.087, 7.38, 5.218], [-6.262, 7.38, 5.218], [-2.087, 7.38, 5.218], [-2.094, 2.96, 7.278], [4.174, 4.402, 7.277], [2.078, 8.878, 7.299], [-4.172, 4.437, 7.296], [-0.006, 4.425, 7.297], [-0.017, 10.322, 7.308], [2.082, 2.946, 7.316], [-2.089, 8.823, 7.36], [4.128, 5.937, 9.307], [6.264, 7.339, 9.301], [-0.005, 5.936, 9.349], [-4.15, 5.916, 9.379], [2.058, 7.402, 9.382], [-6.265, 7.336, 9.383], [0.001, 11.765, 9.42], [-2.086, 7.41, 9.538], [-4.164, 4.226, 11.3], [4.072, 4.382, 11.316], [0.031, 4.399, 11.392], [-2.029, 2.828, 11.431], [2.046, 2.773, 11.555], [0.023, 10.419, 11.589], [2.015, 8.685, 11.618], [-2.105, 8.923, 11.696], [-1.31, 1.121, 13.497], [-4.536, 5.19, 13.544], [4.013, 5.458, 13.571], [0.232, 5.584, 13.582], [0.619, 11.016, 13.657], [-6.564, 7.049, 13.693], [-0.218, 8.818, 14.106], [-3.347, 8.381, 14.153], [2.302, 7.744, 14.253], [4.569, 8.267, 15.144], [-5.339, 8.077, 15.23], [-2.595, 6.467, 15.372], [1.047, 3.507, 15.414], [2.254, 5.581, 15.49], [0.43, 1.232, 15.511], [0.239, 7.19, 15.587], [-0.842, 10.922, 15.569], [-5.936, 5.661, 15.584], [5.514, 6.366, 15.594], [-1.666, 2.719, 15.642], [4.465, 4.115, 15.634], [1.218, 9.484, 15.638], [-1.746, 8.714, 15.715], [-3.639, 4.387, 15.756], [-0.812, 4.952, 15.796], [2.121, 7.617, 17.264], [4.752, 8.188, 17.364], [2.628, 3.782, 17.368], [3.936, 5.807, 17.379], [-4.165, 6.142, 17.428], [-5.483, 4.087, 17.384], [-6.352, 7.292, 17.42], [-1.305, 1.112, 17.456], [-3.511, 8.476, 17.445], [0.651, 11.2, 17.495], [-1.491, 6.758, 17.522], [0.762, 5.601, 17.478], [0.006, 3.12, 17.533], [6.168, 4.645, 17.526], [-0.115, 8.766, 17.526], [-2.187, 4.303, 17.613], [5.46, 6.428, 19.289], [-0.671, 4.93, 19.376], [1.394, 9.393, 19.319], [-4.925, 7.892, 19.34], [-3.919, 4.157, 19.341], [-1.827, 8.635, 19.328], [0.34, 1.256, 19.355], [2.37, 5.689, 19.326], [3.374, 7.878, 19.272], [-2.875, 6.39, 19.356], [-0.741, 10.86, 19.343], [1.406, 3.467, 19.362], [-1.78, 2.693, 19.346], [0.32, 7.177, 19.329], [-5.931, 5.687, 19.33], [4.416, 4.208, 19.309], [4.011, 5.824, 21.19], [-2.227, 4.314, 21.188], [-0.165, 8.797, 21.176], [1.97, 1.389, 21.243], [2.014, 7.603, 21.197], [-4.218, 6.073, 21.24], [6.153, 4.623, 21.162], [-0.052, 3.114, 21.212], [-5.522, 4.07, 21.232], [-3.431, 8.48, 21.199], [-1.364, 1.099, 21.211], [0.773, 5.542, 21.235], [4.823, 8.196, 21.153], [-1.403, 6.739, 21.16], [0.654, 11.195, 21.217], [2.768, 3.767, 21.247], [5.456, 6.416, 23.104], [-0.762, 4.906, 23.068], [1.269, 9.398, 23.054], [-4.818, 7.842, 23.11], [-3.828, 4.197, 23.072], [-1.815, 8.646, 23.069], [0.302, 1.24, 23.095], [2.416, 5.695, 23.058], [3.466, 7.92, 23.037], [-2.741, 6.404, 23.062], [-0.836, 10.858, 23.053], [1.342, 3.455, 23.087], [-1.784, 2.692, 23.111], [0.256, 7.176, 23.06], [-5.953, 5.674, 23.099], [4.473, 4.2, 23.089]]}}, {"contact_face": "(130)", "contact_strains_percent": [-2.2, -4.4], "area_angstrom2": 73.9, "formula": "Ga30In39Ni52P39", "electron_barrier_eV": 0.35, "hole_barrier_eV": 0.99, "interface_energy_J_per_m2": 0.9, "rough_electron_barriers_at_the_semiconductors_upper_and_lower_faces_from_the_field_in_its_middle_eV": [0.43, 0.27], "k_mesh": [4, 4, 1], "largest_force_eV_per_angstrom": 0.08, "relaxation_settled": true, "thickest_mixed_layer_angstrom": 0.0, "contact_atoms": 82, "contact_atoms_over_3.6_angstrom_from_the_semiconductors": 52, "structure_from_the_learned_potential": {"lattice_angstrom": [[4.174, 5.904, 0.0], [-8.349, 5.904, 0.0], [3.05, -0.884, 39.787]], "species": ["Ga", "Ga", "Ni", "Ni", "Ni", "Ni", "Ni", "Ni", "Ni", "Ni", "Ga", "Ga", "Ni", "Ni", "Ga", "Ga", "Ga", "Ga", "Ni", "Ni", "Ni", "Ni", "Ni", "P", "P", "In", "In", "P", "In", "In", "In", "P", "P", "In", "P", "P", "P", "In", "In", "In", "P", "In", "In", "In", "P", "P", "P", "In", "In", "In", "P", "P", "P", "In", "In", "In", "P", "P", "P", "In", "In", "In", "P", "P", "P", "In", "In", "In", "P", "P", "P", "In", "In", "In", "P", "P", "P", "In", "P", "In", "P", "P", "In", "In", "P", "P", "In", "In", "P", "P", "In", "P", "P", "In", "In", "In", "In", "P", "P", "P", "In", "Ni", "Ni", "Ni", "Ni", "Ni", "Ga", "Ga", "Ga", "Ni", "Ga", "Ni", "Ga", "Ga", "Ni", "Ni", "Ni", "Ni", "Ni", "Ni", "Ni", "Ni", "Ga", "Ga", "Ga", "Ga", "Ni", "Ni", "Ga", "Ga", "Ni", "Ni", "Ni", "Ni", "Ni", "Ni", "Ni", "Ni", "Ga", "Ga", "Ga", "Ga", "Ni", "Ni", "Ga", "Ga", "Ni", "Ni", "Ni", "Ni", "Ni", "Ni", "Ni", "Ni", "Ga", "Ga", "Ga", "Ga", "Ni", "Ni"], "cartesian_positions_angstrom": [[-3.363, 3.96, -16.002], [-1.29, 6.916, -15.982], [-7.354, 6.828, -15.892], [-5.316, 9.711, -15.887], [-1.431, 9.284, -15.31], [2.835, 6.204, -15.291], [-3.51, 6.246, -15.234], [0.652, 3.353, -15.149], [-1.888, 2.555, -14.622], [0.522, 5.986, -14.562], [-3.58, 8.533, -14.448], [-5.586, 5.554, -14.216], [-3.775, 10.904, -14.146], [-5.935, 8.004, -13.95], [-1.094, 4.551, -13.864], [0.05, 8.154, -13.739], [0.161, 1.532, -13.67], [2.208, 4.439, -13.619], [-3.443, 4.45, -13.469], [-1.796, 6.765, -13.476], [-1.997, 9.391, -12.875], [2.258, 6.689, -12.847], [-4.048, 7.045, -12.642], [-2.196, 2.884, -12.211], [-6.044, 7.502, -11.756], [-3.701, 11.27, -11.645], [0.071, 6.079, -11.584], [-2.254, 7.687, -11.516], [-4.735, 5.02, -11.34], [2.12, 2.996, -9.594], [-2.047, 3.063, -9.524], [0.049, 4.528, -9.506], [-4.136, 10.333, -9.327], [-2.178, 8.699, -9.166], [-4.247, 4.25, -9.062], [-2.054, 1.527, -7.413], [-6.292, 7.475, -7.404], [0.08, 5.877, -7.322], [0.01, 0.044, -7.284], [-4.271, 5.958, -7.212], [-2.089, 7.224, -7.168], [-2.087, 8.855, -5.218], [-6.262, 8.855, -5.218], [-2.087, 2.952, -5.218], [-4.174, 4.428, -5.218], [-4.174, 10.331, -5.218], [0.0, 4.428, -5.218], [-4.174, 5.904, -3.131], [-4.174, 11.807, -3.131], [0.0, 5.904, -3.131], [-2.087, 7.38, -3.131], [-6.262, 7.38, -3.131], [2.087, 7.38, -3.131], [-2.087, 8.855, -1.044], [-6.262, 8.855, -1.044], [-2.087, 2.952, -1.044], [-4.174, 4.428, -1.044], [-4.174, 10.331, -1.044], [0.0, 4.428, -1.044], [-4.174, 5.904, 1.044], [-8.349, 5.904, 1.044], [0.0, 5.904, 1.044], [-2.087, 7.38, 1.044], [-6.262, 7.38, 1.044], [2.087, 7.38, 1.044], [-2.087, 8.855, 3.131], [-6.262, 8.855, 3.131], [-2.087, 2.952, 3.131], [-4.174, 4.428, 3.131], [-4.174, 10.331, 3.131], [0.0, 4.428, 3.131], [-4.174, 5.904, 5.218], [-8.349, 5.904, 5.218], [0.0, 5.904, 5.218], [-2.087, 7.38, 5.218], [-6.262, 7.38, 5.218], [2.087, 7.38, 5.218], [-2.079, 8.888, 7.271], [-4.151, 4.419, 7.272], [2.055, 2.954, 7.29], [-0.016, 4.423, 7.313], [-4.199, 10.323, 7.327], [-2.084, 2.911, 7.344], [-4.174, 6.009, 9.252], [-2.034, 7.38, 9.332], [-6.326, 7.351, 9.352], [0.011, 5.87, 9.415], [4.135, 5.865, 9.444], [2.074, 7.372, 9.503], [-4.158, 4.62, 11.318], [-1.952, 8.915, 11.338], [-4.197, 10.112, 11.439], [-0.014, 4.376, 11.504], [-6.341, 8.69, 11.52], [-2.181, 3.025, 11.562], [-4.178, 5.79, 13.596], [-0.109, 5.591, 13.719], [-6.321, 7.396, 13.745], [-1.406, 8.162, 13.761], [1.221, 7.973, 13.862], [-4.096, 10.335, 13.957], [-4.18, 3.516, 14.972], [-2.175, 6.55, 15.015], [0.438, 0.754, 15.088], [2.218, 3.227, 15.108], [-2.326, 8.96, 15.619], [2.189, 5.704, 15.717], [-0.059, 2.938, 15.775], [-4.305, 7.842, 15.956], [-2.287, 2.158, 15.994], [-6.207, 5.279, 16.073], [-0.206, 5.231, 16.246], [-2.563, 4.624, 16.371], [-0.468, 7.591, 16.563], [-4.326, 10.326, 16.636], [-6.453, 7.468, 16.876], [-0.53, 1.013, 17.338], [1.566, 3.971, 17.376], [-4.681, 3.957, 17.418], [-2.594, 6.864, 17.439], [1.288, 6.372, 17.991], [-0.805, 3.409, 18.028], [-2.717, 9.187, 18.14], [-4.789, 6.252, 18.209], [-2.939, 2.714, 18.508], [-0.853, 5.66, 18.584], [-7.111, 5.664, 18.545], [-5.019, 8.63, 18.569], [0.997, 2.144, 19.006], [3.12, 5.084, 18.902], [-2.997, 4.954, 19.136], [-0.903, 7.923, 19.162], [-1.207, 1.464, 19.748], [0.919, 4.444, 19.771], [-5.368, 4.425, 19.768], [-3.269, 7.383, 19.779], [-5.644, 6.84, 20.433], [-3.545, 9.787, 20.393], [-1.29, 3.758, 20.545], [0.791, 6.723, 20.555], [-7.799, 6.136, 20.934], [-5.684, 9.098, 20.96], [-3.608, 3.189, 20.958], [-1.511, 6.132, 20.963], [-3.829, 5.566, 21.366], [-1.749, 8.506, 21.379], [0.513, 2.496, 21.505], [2.582, 5.443, 21.524], [-6.046, 4.905, 22.134], [-3.947, 7.861, 22.175], [-1.849, 1.946, 22.154], [0.237, 4.896, 22.175], [-2.124, 4.346, 22.76], [-0.03, 7.311, 22.787], [-6.136, 7.201, 22.974], [-4.069, 10.144, 22.982], [-4.295, 3.687, 23.325], [-2.16, 6.578, 23.378], [-0.099, 0.7, 23.274], [1.985, 3.655, 23.364]]}, "structure_relaxed_in_r2scan": {"lattice_angstrom": [[4.174, 5.904, 0.0], [-8.349, 5.904, 0.0], [3.037, -0.856, 39.831]], "species": ["Ga", "Ga", "Ni", "Ni", "Ni", "Ni", "Ni", "Ni", "Ni", "Ni", "Ga", "Ga", "Ni", "Ni", "Ga", "Ga", "Ga", "Ga", "Ni", "Ni", "Ni", "Ni", "Ni", "P", "P", "In", "In", "P", "In", "In", "In", "P", "P", "In", "P", "P", "P", "In", "In", "In", "P", "In", "In", "In", "P", "P", "P", "In", "In", "In", "P", "P", "P", "In", "In", "In", "P", "P", "P", "In", "In", "In", "P", "P", "P", "In", "In", "In", "P", "P", "P", "In", "In", "In", "P", "P", "P", "In", "P", "In", "P", "P", "In", "In", "P", "P", "In", "In", "P", "P", "In", "P", "P", "In", "In", "In", "In", "P", "P", "P", "In", "Ni", "Ni", "Ni", "Ni", "Ni", "Ga", "Ga", "Ga", "Ni", "Ga", "Ni", "Ga", "Ga", "Ni", "Ni", "Ni", "Ni", "Ni", "Ni", "Ni", "Ni", "Ga", "Ga", "Ga", "Ga", "Ni", "Ni", "Ga", "Ga", "Ni", "Ni", "Ni", "Ni", "Ni", "Ni", "Ni", "Ni", "Ga", "Ga", "Ga", "Ga", "Ni", "Ni", "Ga", "Ga", "Ni", "Ni", "Ni", "Ni", "Ni", "Ni", "Ni", "Ni", "Ga", "Ga", "Ga", "Ga", "Ni", "Ni"], "cartesian_positions_angstrom": [[-3.385, 3.956, -16.022], [-1.295, 6.904, -15.986], [-7.354, 6.816, -15.916], [-5.318, 9.702, -15.912], [-1.443, 9.263, -15.334], [2.829, 6.206, -15.334], [-3.499, 6.237, -15.236], [0.654, 3.336, -15.18], [-1.883, 2.569, -14.668], [0.518, 5.96, -14.598], [-3.583, 8.528, -14.426], [-5.588, 5.544, -14.235], [-3.786, 10.91, -14.184], [-5.939, 8.012, -13.979], [-1.066, 4.53, -13.842], [0.075, 8.147, -13.776], [0.147, 1.521, -13.681], [2.217, 4.454, -13.64], [-3.408, 4.444, -13.471], [-1.776, 6.761, -13.456], [-1.966, 9.399, -12.901], [2.185, 6.748, -12.904], [-4.066, 6.978, -12.674], [-2.167, 2.934, -12.193], [-6.032, 7.511, -11.788], [-3.641, 11.222, -11.673], [0.063, 6.089, -11.58], [-2.324, 7.718, -11.537], [-4.684, 4.962, -11.335], [2.125, 2.992, -9.61], [-2.041, 3.1, -9.489], [0.062, 4.543, -9.495], [-4.139, 10.342, -9.336], [-2.199, 8.688, -9.169], [-4.262, 4.228, -9.028], [-2.051, 1.531, -7.396], [-6.293, 7.483, -7.399], [0.082, 5.887, -7.316], [0.012, 0.044, -7.288], [-4.276, 5.964, -7.212], [-2.093, 7.227, -7.16], [-2.087, 8.855, -5.218], [-6.262, 8.855, -5.218], [-2.087, 2.952, -5.218], [-4.174, 4.428, -5.218], [-4.174, 10.331, -5.218], [0.0, 4.428, -5.218], [-4.174, 5.904, -3.131], [-4.174, 11.807, -3.131], [0.0, 5.904, -3.131], [-2.087, 7.38, -3.131], [-6.262, 7.38, -3.131], [2.087, 7.38, -3.131], [-2.087, 8.855, -1.044], [-6.262, 8.855, -1.044], [-2.087, 2.952, -1.044], [-4.174, 4.428, -1.044], [-4.174, 10.331, -1.044], [0.0, 4.428, -1.044], [-4.174, 5.904, 1.044], [-8.349, 5.904, 1.044], [0.0, 5.904, 1.044], [-2.087, 7.38, 1.044], [-6.262, 7.38, 1.044], [2.087, 7.38, 1.044], [-2.087, 8.855, 3.131], [-6.262, 8.855, 3.131], [-2.087, 2.952, 3.131], [-4.174, 4.428, 3.131], [-4.174, 10.331, 3.131], [0.0, 4.428, 3.131], [-4.174, 5.904, 5.218], [-8.349, 5.904, 5.218], [0.0, 5.904, 5.218], [-2.087, 7.38, 5.218], [-6.262, 7.38, 5.218], [2.087, 7.38, 5.218], [-2.077, 8.888, 7.277], [-4.149, 4.422, 7.263], [2.06, 2.957, 7.293], [-0.013, 4.426, 7.307], [-4.194, 10.328, 7.32], [-2.08, 2.914, 7.35], [-4.169, 6.004, 9.247], [-2.031, 7.377, 9.322], [-6.322, 7.35, 9.341], [0.018, 5.872, 9.412], [4.138, 5.865, 9.445], [2.08, 7.378, 9.492], [-4.146, 4.598, 11.295], [-1.956, 8.92, 11.324], [-4.201, 10.122, 11.432], [-0.003, 4.396, 11.508], [-6.344, 8.692, 11.505], [-2.155, 3.021, 11.566], [-4.168, 5.74, 13.593], [-0.105, 5.646, 13.71], [-6.315, 7.384, 13.725], [-1.452, 8.18, 13.75], [1.277, 7.971, 13.867], [-4.085, 10.312, 13.958], [-4.183, 3.477, 14.96], [-2.183, 6.565, 15.008], [0.465, 0.745, 15.089], [2.238, 3.203, 15.118], [-2.334, 8.972, 15.63], [2.192, 5.686, 15.725], [-0.037, 2.929, 15.787], [-4.3, 7.83, 15.954], [-2.269, 2.155, 16.009], [-6.213, 5.278, 16.082], [-0.19, 5.215, 16.246], [-2.561, 4.623, 16.333], [-0.458, 7.574, 16.554], [-4.333, 10.322, 16.666], [-6.454, 7.462, 16.902], [-0.527, 1.015, 17.349], [1.559, 3.962, 17.406], [-4.674, 3.951, 17.423], [-2.59, 6.858, 17.437], [1.286, 6.367, 18.0], [-0.804, 3.406, 18.03], [-2.712, 9.174, 18.135], [-4.78, 6.246, 18.209], [-2.936, 2.714, 18.493], [-0.858, 5.656, 18.574], [-7.107, 5.65, 18.564], [-5.013, 8.628, 18.59], [0.986, 2.145, 19.014], [3.11, 5.092, 18.902], [-3.002, 4.954, 19.153], [-0.897, 7.919, 19.167], [-1.217, 1.464, 19.773], [0.914, 4.448, 19.795], [-5.367, 4.421, 19.765], [-3.263, 7.377, 19.778], [-5.648, 6.842, 20.434], [-3.544, 9.783, 20.391], [-1.286, 3.76, 20.564], [0.784, 6.721, 20.573], [-7.812, 6.136, 20.954], [-5.689, 9.105, 20.976], [-3.603, 3.189, 20.957], [-1.521, 6.135, 20.979], [-3.841, 5.569, 21.37], [-1.748, 8.512, 21.377], [0.509, 2.501, 21.53], [2.564, 5.444, 21.563], [-6.054, 4.904, 22.133], [-3.938, 7.86, 22.168], [-1.861, 1.951, 22.176], [0.222, 4.908, 22.202], [-2.136, 4.365, 22.767], [-0.042, 7.319, 22.797], [-6.134, 7.211, 22.989], [-4.08, 10.144, 23.009], [-4.302, 3.699, 23.347], [-2.166, 6.587, 23.421], [-0.111, 0.708, 23.3], [1.957, 3.669, 23.405]]}}], "notes_on_the_results": {"notes": ["in cell 2 the two interfaces together are rich in the semiconductor's anions, as the search could choose among a face's endings and add atoms; a real contact with fewer to draw on could have another barrier", "the search could add or remove atoms at the chemical potentials given, as if from a reservoir, and the interface energy includes what that gained; had the two crystals been their only source, with pure elements left over, the same cells would give 1.08 J/m², or less if those elements reacted in turn"]}, "run_times": ["structure search with the learned potential PET-MAD, 4 runs (160 to 215 atoms): 992 to 1,199 s each on 16 vCPUs (AMD EPYC, Intel Xeon).", "r²SCAN relaxation in our DFT code, 3 runs (160 to 192 atoms): 239 to 428 s each on 16 vCPUs (AMD EPYC, Intel Xeon).", "r²SCAN single point in our DFT code (192 atoms): 610 s on 60 vCPUs (AMD EPYC).", "r²SCAN single point in our DFT code, 3 runs (160 to 215 atoms): 280 to 531 s each on 60 vCPUs (AMD EPYC, Intel Xeon).", "r²SCAN relaxation in our DFT code (215 atoms): 230 s on 60 vCPUs (AMD EPYC)."]}